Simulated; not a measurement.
{"formula": "Be4Si2O7(OH)2", "space_group": "Cmc2_1", "property": "electronic permittivity and Born charges", "method": {"name": "HSE06 perturbation theory, with the ions held, on the structure from r²SCAN", "program": "dft", "known_error": "In our tests of HSE06 on 19 crystals without moments, the electronic permittivity was typically 2% from the measured one, and at worst 35% too low, but no tested crystal was molecular or hydrogen-bonded."}, "notes": ["The indices and the reflectance, at normal incidence, hold well below the gap and above the vibrations, and the polarisability is by Clausius and Mossotti's relation. A single permittivity is a mean over directions, and the single index and the reflectance follow from the mean electronic permittivity. The principal indices are listed lowest first, and the birefringence is their spread.", "Tensors have x along a and y in the plane of a and b, and a Born tensor is that of the atom at its site's listed position, with a row for each direction of the field. An element's sites are numbered in the structure's order.", "The structure's stability wasn't tested in HSE06.", "The remaining notes are on the crystal's structure and ground state.", "The gap in r²SCAN is typically 20 to 30% too narrow, by our tests."], "values": {"electronic_permittivity": 2.53, "refractive_index": 1.59, "principal_refractive_indices": [1.578, 1.594, 1.603], "birefringence": 0.025, "reflectance_below_the_gap": 0.052, "electronic_polarisability_Å3_per_formula_unit": 12.2, "electronic_permittivity_tensor": [[2.49, 0, 0], [0, 2.54, 0], [0, 0, 2.57]], "born_charges_e": [{"site": "Be1", "mean": 1.9, "tensor": [[1.82, -0.15, 0.04], [-0.05, 1.95, 0.04], [-0.05, -0.13, 1.93]]}, {"site": "Be2", "mean": 1.85, "tensor": [[1.76, 0, 0], [-0.01, 1.88, 0.14], [0.01, -0.07, 1.92]]}, {"site": "H1", "mean": 0.46, "tensor": [[0.45, 0, 0], [0, 0.48, -0.07], [0, -0.08, 0.44]]}, {"site": "H2", "mean": 0.47, "tensor": [[0.44, 0, 0], [0, 0.51, 0.08], [0, 0.1, 0.45]]}, {"site": "Si", "mean": 3.2, "tensor": [[3.27, -0.15, 0.07], [0.22, 3.11, -0.04], [-0.06, 0.01, 3.22]]}, {"site": "O1", "mean": -1.38, "tensor": [[-1.9, 0, 0], [0, -1.18, -0.02], [0, 0.01, -1.06]]}, {"site": "O2", "mean": -1.38, "tensor": [[-1.84, 0, 0], [0, -1.21, 0.01], [0, 0.04, -1.09]]}, {"site": "O3", "mean": -1.7, "tensor": [[-2.83, 0, 0], [0, -1.15, 0.05], [0, 0.02, -1.12]]}, {"site": "O4", "mean": -1.72, "tensor": [[-1.35, 0.37, -0.13], [0.32, -1.92, -0.2], [-0.1, -0.21, -1.89]]}, {"site": "O5", "mean": -1.74, "tensor": [[-1.34, -0.35, -0.25], [-0.42, -1.98, -0.04], [-0.2, -0.01, -1.89]]}, {"site": "O6", "mean": -1.73, "tensor": [[-1.32, -0.22, -0.26], [-0.32, -1.76, 0.1], [-0.2, 0.11, -2.1]]}]}, "measured": ["Measured: refractive index 1.602 (bertrandite, at 589 nm).", "Measured: size of the birefringence 0.027 (bertrandite, single crystal)."], "structure": {"cell": {"a": 8.703, "b": 15.224, "c": 4.564}, "sites": [["Be", "8b", 0.1723, 0.0528, 0], ["Be", "8b", 0.1737, 0.2797, 0.4949], ["H", "4a", 0, 0.1336, 0.7932], ["H", "4a", 0, 0.1997, 0.2804], ["Si", "8b", 0.1749, 0.3859, 0.9966], ["O", "4a", 0, 0.089, 0.9438], ["O", "4a", 0, 0.2439, 0.433], ["O", "4a", 0, 0.4159, 0.9345], ["O", "8b", 0.2065, 0.2905, 0.8448], ["O", "8b", 0.2085, 0.0429, 0.3499], ["O", "8b", 0.2098, 0.3757, 0.345]], "relaxed_in": "r²SCAN", "starting_structure": "a measured one from the Crystallography Open Database"}, "ground_state": {"method": "r²SCAN", "program": "dft", "energy_above_hull_meV_per_atom": 0, "magnetic_order": "none"}, "run_times": {"this_property": ["HSE06 single point (34 atoms, 12 k-points): 13 s on 16 vCPUs (AMD EPYC).", "HSE06 DFPT permittivity and Born charges with their ground state (34 atoms, 12 k-points, further k-points of its own for the field's response): 48 s on 16 vCPUs (AMD EPYC).", "Together these used 16 vCPU-minutes."]}}